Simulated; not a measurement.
{"formula": "ScNiIn", "space_group": "P-62m", "property": "relaxed structure and formation energy", "method": {"name": "r²SCAN", "program": "dft", "known_error": "On alloys and other crystals with few anions or none in our tests, it missed measured formation enthalpies by 0.05 eV per atom and volumes by 1.5% on average. Its competing phases and elements may have used any of our builds. Put on one zero, their energies agreed within 0.13 meV per atom in nine of ten, but about one magnetic run in fifty ended in another state."}, "notes": ["A learned potential took the relaxation's first steps, and DFT finished it. No distortion of lower symmetry was looked for, except any that an order of spins or orbitals brings, so the crystal may be unstable against one.", "The hull is built from a list of measured and predicted phases of these elements, in the same method. Most of those were relaxed by a learned potential and then loosely by DFT, which in a few left the potential's cell as it was.", "In our tests the cohesive energies of 22 transition metals missed by 0.4 eV per atom on average, and a compound carries its elements' errors in proportion.", "The states at the Fermi level are averaged over about 0.1 eV.", "A label such as Ni1 counts that element's sites, in the structure's order.", "The formation energy is relative to hcp Sc (ferromagnetic in r²SCAN, unlike the real metal; the moments lower that metal by about 40 meV per Sc atom), ferromagnetic fcc Ni and tetragonal In."], "values": {"formation_energy_eV_per_atom": -0.514, "energy_above_hull_meV_per_atom": 14, "cohesive_energy_eV_per_atom": 4.21, "band_gap_eV": 0.0, "states_at_fermi_level_per_eV_per_atom": 0.84, "unenhanced_sommerfeld_coefficient_mJ_per_K2_per_mol_of_atoms": 1.97, "density_g_per_cm3": 6.86, "volume_Å3_per_atom": 17.64, "magnetic_order": "none", "dimensions_of_bonding": 3, "is_polar": false, "nearest_neighbours_Å": {"Ni–In": 2.6, "Sc–Ni": 2.81}, "neighbours": {"Sc": "5 Ni (4 at 2.81 and 1 at 2.95 Å), 6 In (2 at 2.96 and 4 at 3.11 Å) and 2 Sc at 3.42 Å", "Ni1": "6 In at 2.60 Å and 3 Sc at 2.95 Å", "Ni2": "3 In at 2.72 Å and 6 Sc at 2.81 Å", "In": "4 Ni (2 at 2.60 and 2 at 2.72 Å) and 6 Sc (2 at 2.96 and 4 at 3.11 Å)"}, "shortest_distances_of_other_pairs_Å": {"In–In": 3.39, "Ni–Ni": 3.42}, "lowest_mixture_of_other_formulas": [{"formula": "Sc3Ni2In4", "space_group": "P-6", "share_of_atoms": 0.75, "formation_energy_eV_per_atom": -0.542, "structure_is_from": "our own calculations"}, {"formula": "ScNi2", "space_group": "Fd-3m", "share_of_atoms": 0.25, "formation_energy_eV_per_atom": -0.488, "structure_is_from": "the Materials Project"}], "energy_above_that_mixture_meV_per_atom": 14}, "structure": {"cell": {"a": 7.323, "c": 3.418}, "sites": [["Sc", "3f", 0.4033, 0, 0], ["Ni", "1a", 0, 0, 0], ["Ni", "2d", "1/3", "2/3", 0.5], ["In", "3g", 0.7331, 0, 0.5]], "relaxed_in": "r²SCAN", "before_relaxation": {"source": "a calculated one from the Alexandria database", "space_group": "P-62m", "cell": {"a": 7.351, "c": 3.481}, "sites": [["Sc", "3f", 0.4029, 0, 0], ["Ni", "1a", 0, 0, 0], ["Ni", "2d", "1/3", "2/3", 0.5], ["In", "3g", 0.7334, 0, 0.5]]}}, "notes_on_the_results": {"notes": ["Another structure of this formula, one from Alexandria in space group Pmma, lies 14 meV per atom below the crystal. That structure has a formation energy of −0.528 eV per atom and 17.7 Å³ per atom, and is listed with 18 atoms in its primitive cell. On its own mesh of k-points, that structure's gap is zero in r²SCAN.", "The relaxed crystal is itself among the listed phases, one built by analogy with a form of LuNiIn.", "No lower state came from starting with parallel or opposed spins."]}, "run_times": {"relaxation_and_ground_state": ["The learned potential PET-OMat, first guess at the structure, which DFT may not use (9 atoms): 11 s on 4 vCPUs (AMD EPYC).", "r²SCAN single point, 12 runs: from 8 s (9 atoms, 250 k-points, spin-polarised, light settings) to 23 s (9 atoms, 686 k-points) on 4 vCPUs (AMD EPYC), summing to 3.2 min.", "r²SCAN single point, 5 runs (18 atoms, spin-polarised, light settings): from 14 s (5×5×5 k-mesh) to 30 s (180 k-points) on 16 vCPUs, summing to 2.0 min.", "r²SCAN relaxation (9 atoms, 275 k-points, 6 steps): 26 s on 4 vCPUs (AMD EPYC).", "r²SCAN relaxation (9 atoms, 686 k-points, 5 steps): 11 s on 16 vCPUs (AMD EPYC).", "r²SCAN single point with band energies (9 atoms, 324 k-points, bands at 140 k-points): 13 s on 16 vCPUs (AMD EPYC).", "Together these used 54 vCPU-minutes."]}}